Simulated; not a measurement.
{"formula": "Tl6RuO6", "space_group": "R-3", "property": "band gap", "method": {"name": "HSE06, without phonons or spin–orbit coupling", "program": "dft", "known_error": "In our tests HSE06 and r²SCAN disagreed on which magnets are half-metals, as on Co₂MnSi and Co₂FeSi, and we have no test of one spin's gap against measurement."}, "notes": ["HSE06 exaggerates a metal's splitting of the spins, and can make a half-metal of one that really has no such gap, or no moments.", "The calculation keeps the crystal's symmetry, so it could miss a gap that needs orbitals or charges to order, or atoms to pair.", "Spin–orbit coupling, which is left out, can open a gap in a partly filled 4d or 5d shell.", "The remaining notes are on the crystal's structure and ground state.", "Without a U, r²SCAN can turn an insulating oxide or halide with moments into a metal.", "The magnetic orders were compared without spin–orbit coupling, which is strong on Ru, and can change which is lowest.", "r²SCAN can give a metal moments that are too large, or that the real one lacks, and can choose the wrong order."], "caution": "The crystal's structure or ground state is in some doubt; see the notes after the results.", "structure": {"cell": {"a": 9.461, "c": 9.144}, "sites": [["Tl", "18f", 0.1836, 0.2375, 0.6713], ["Ru", "3a", 0, 0, 0], ["O", "18f", -0.0123, 0.1625, 0.8783]], "relaxed_in": "r²SCAN", "starting_structure": "a calculated one from the Open Quantum Materials Database"}, "values": {"band_gap_eV": 0.0, "gap_of_one_spin_eV": 1.48}, "ground_state": {"method": "r²SCAN", "program": "dft", "energy_above_hull_meV_per_atom": 0, "band_gap_eV": 0.0, "band_gap_with_spin_orbit_eV": 0.0, "magnetic_order": "ferromagnetic"}, "notes_on_the_results": {"notes": ["The valence and conduction bands overlap, by at least 0.43 eV.", "It is a half-metal in HSE06: the minority spin has a gap of 1.48 eV, with the Fermi level about 0.3 eV above the gap's lower edge.", "In r²SCAN it is a half-metal too.", "The remaining notes are on the crystal's structure and ground state.", "The crystal's relaxation moved far from the starting structure.", "The Ru ions lie on a symmetry axis and, by a rough count from the net moment, may have their d level partly filled. Uniform strains that split it led to no clearly lower state, but no run started from a Jahn–Teller distortion that alternates from ion to ion. So r²SCAN could have missed a gap that needs such a distortion, or an order of the orbitals or charges."]}, "run_times": {"this_property": ["HSE06 single point with band energies, 2 runs (13 atoms, 81 k-points, bands at 10 k-points, spin-polarised): 1.9 to 2.0 min each on 16 vCPUs (Intel Xeon).", "PBEsol+U single point, 6 runs (13 atoms, 3×3×3 k-mesh, spin-polarised): 6 to 22 s each on 4 vCPUs, summing to 84 s.", "PBEsol+U search for the lowest filling of the orbitals (13 atoms, 3×3×3 k-mesh, spin-polarised, light settings): 22 s on 4 vCPUs (AMD EPYC).", "Together these used 71 vCPU-minutes."]}}